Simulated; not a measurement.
{"formula": "SiP2O7", "space_group": "Pa-3", "property": "the electronic and static permittivities, Born charges and optical vibrations at Γ", "method": {"name": "the dielectric response, starting from the crystal as relaxed in LDA", "program": "our DFT code", "run_in": "LDA", "as_run": ["Our DFT code calculated the response to a field and the vibrations at Γ by perturbation theory in LDA, for the relaxed crystal."], "by_quantity": ["birefringence: LDA, of the electrons alone, at long wavelengths; in size", "refractive index: LDA, of the electrons alone, at long wavelengths"], "in_general": "Perturbation theory gives the electronic permittivity and, except in most magnets, the Born charges. Where it can't take the ground state's functional, another stands in. Harmonic vibrations give the ions' part. Against measurements, r²SCAN's electronic permittivity was typically 5% off (HSE06's 2%), at worst 31% high or 66% low, and the top frequency 3%. Across 120 crystals, r²SCAN's static permittivity was typically 4% off below 20, and 21% above. Our DFT code gives the electrons' response and force constants. A repeat uses VASP. Our own scripts take slopes where runs give only forces or Berry phases, impose symmetry and sum rules, find the modes, and apply Gonze and Lee's formulas.", "caveats": ["This is the small average cell, with straight P–O–P links. The real cubic crystal has a cell 27 times as large, in which most are bent."]}, "notes": ["Our DFT code calculated the response to a field and the vibrations at Γ by perturbation theory in LDA, for the relaxed crystal."], "values": {"electronic_permittivity": 2.71, "static_permittivity": 6.6, "refractive_index": 1.646, "birefringence": 0, "lowest_optical_vibration_at_Γ_in_cm⁻¹": 96, "highest_vibration_at_Γ_without_the_longitudinal_shift_in_cm⁻¹": 1355, "highest_vibration_at_Γ_with_the_longitudinal_shift_in_cm⁻¹": 1355}, "structure": {"cell": {"a": 7.624}, "sites": [["Si", "4a", 0, 0, 0], ["P", "8c", 0.3802, 0.3802, 0.3802], ["O", "4b", 0.5, 0.5, 0.5], ["O", "24d", 0.0611, 0.6934, 0.3965]], "relaxed_in": "LDA", "starting_structure": "a calculated one from the Materials Project"}, "notes_on_the_results": {"notes": ["Electronic permittivity ε∞, with the ions held: 2.71. Well below the gap and above the vibrations, the mean gives a refractive index of 1.646.", "Born charges in e, as means over directions: Si +4.55, P +3.92, O1 −1.93 (principal values −3.99, −0.89 and −0.89), O2 −1.74 (principal values −3.05, −1.12 and −1.06).", "Static permittivity, with the ions free and the cell held: 6.58. Of the 3.87 that the ions add to the mean, 1.76 comes from the vibration at 438 cm⁻¹ (kinetic energy 63% O, 20% Si and 17% P), 1.02 from that at 432 cm⁻¹ (62% O and 30% Si) and 0.42 from that at 1201 cm⁻¹ (67% O and 33% P). The polar vibrations' mean frequency, weighted by what each adds and taken over inverse squares, is 440 cm⁻¹. That leaves out those under 138 cm⁻¹, which together add only 0.04.", "Optical vibrations at Γ, without the longitudinal shift, run from 96 to 1355 cm⁻¹, and number 117. The lowest one's kinetic energy is 84% O, and the highest one's 70% O and 30% P. With the field that a long polar wave brings, the polar vibrations reach 1343 cm⁻¹ at most, so the highest frequency is still the 1355 of one that isn't polar."]}, "run_times": {"this_calculation": ["Our DFT code, LDA DFPT Γ-point phonons, permittivity and Born charges with their ground state (40 atoms, 3×3×3 k-mesh, 3×3×3 k-mesh for the density and further k-points of its own for the field's response): 35 s on 16 vCPUs (AMD EPYC)."]}}